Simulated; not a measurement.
{"film": "amorphous InGaZnO₄ (cooled at 270 K/ps)", "defect": "one added H", "series": "Added H atoms in amorphous InGaZnO₄ (cooled at 270 K/ps), from site to site", "method": "Plane-wave PAW DFT in our DFT code, at the one k-point (¼, ¼, ¼) and at the film's own fixed lattice. r²SCAN found the structures, with the middle of a smooth cutoff at 330 eV in the searches and then at 540 eV. HSE06, DD-PBE0 and HISS are single points at those structures, at 510 eV. DD-PBE0 has 1/ε∞ = 0.279 of exact exchange, by the film's calculated ε∞, and HISS is a double range-separated hybrid. An even number of electrons was relaxed without spin, and then tested for a lower magnetic state in r²SCAN, but in the hybrids only at saddles with a narrow gap. \"HSE06, relaxed\" is no single point, but has each structure converged again in HSE06. At each charge DFT relaxed starting structures about the site, and for a full shell that stayed there a learned potential proposed more. The lowest form at the site was taken, which needn't be the lowest in the cell. Where hops were searched, it then settled, step by step, into any lower minimum that it reaches with its electrons kept, either over less than 0.2 eV or, if that minimum is no hop away, by a way no higher than its lowest hop. Values are for the settled form unless they say otherwise. H was searched throughout one sphere, of radius 3.5 Å about an O, so its forms lie at different places. At +1 it's a hydroxyl. At −1 it was searched as H⁻ on metal, and separately as a hydroxyl beside two electrons that metals trap within 4.2 Å of the H, and a level takes the lower of those in each method unless it says otherwise. That second search mostly began by drawing two metals together as the O between them made way. It had no learned potential, hops or settling, so how fast its form arises is unknown, and charge 0 wasn't started from it. A formation energy has the Fermi level at the conduction edge, counts O from ½O₂ and H from ½H₂ at rest, and has Kumagai and Oba's correction for a charge's images. A level (q/q′) is the Fermi level at which those charges tie. Levels are counted from the same method's conduction edge in the perfect cell, with its atoms at rest, so a negative one is in the gap and a positive one in the band. That edge is at Γ, from a 2×2×2 mesh. Electrons that spread over more than a quarter of the atoms are the band's, and give no value. Atoms' shares and charges, lengths and harmonic wavenumbers are r²SCAN's. A free energy adds the ideal gas and three modes for each atom that comes or goes, and no other change in the film's vibrations or edges. To see whether the glass itself had relaxed, each full shell's form was undone, with any missing O put back in the best of up to 25 holes. A form one hop away wasn't, and may include such a gain. It's the end of one of the lowest few hops, and others may end lower. In, Ga and Zn count as bonded to O within 2.65, 2.35 and 2.5 Å, and to H within 2.45, 2.2 and 2.25. A bond to O is broken or made if it passes that by 0.15 Å on both sides. Coordinates are in Å from the O, the vacant site, the H or the middle of two H.", "film's_making": "The film is modelled by 8 cubic, periodic and stoichiometric cells of 168 atoms, with no surface and no hydrogen of their own. A learned potential cooled each from a melt, at 270 K/ps from 1,900 to 700 K, at no pressure. r²SCAN relaxed the cells to zero pressure, though a cube keeps a shear stress of about 1 GPa, and aged them: it put a vacancy (neutral, and +2) or a proton at each O, or a hydride beside each metal atom, relaxed, undid that and relaxed again, and kept any form that was over 0.04 eV lower with no O–O or metal–metal bond. A wider search can still find lower ones. A sputtered or ALD film isn't made so, and its structure may differ.", "known_errors": "At 34 sites r²SCAN's search was repeated with twice the effort and another seed. Of their 60 forms, 49 kept their energy within 0.05 eV. Seven came out lower, by up to 0.4 eV (about 30% of r²SCAN's gap), and four higher, by up to 0.75. Forms in five compositions were relaxed again in cells eight times as large, in r²SCAN at the lower cutoff and with no new search. Some bare vacancies then gave their electrons to the band, and fell by 0.4 to 1.5 eV (30% of r²SCAN's gap or more), so the small cell can hold forms that a film wouldn't. They were all three neutral ones whose filled level lay within 0.3 eV of the conduction edge, three of 13 from there to 0.7, and seven of nine at +1 within 0.6, but none of 13 deeper forms. With electrons kept at the defect, 39 levels moved by 0.05 eV (root mean square; 4% of that gap), and 81 formation energies by 0.06, but 20 others, in which more than five atoms move over 0.5 Å, by 0.18 (15%). At the same structures, 16 r²SCAN levels differed in VASP by 0.04 eV, and 40 formation energies by 0.07 (root mean squares; 3 and 5% of the gap). From each method's conduction edge, 29 levels lay on average 0.57 eV higher in r²SCAN than in the RPA with G₀W₀'s edge, and 0.40 higher in HSE06 (19 and 14% of G₀W₀'s gap). DD-PBE0's and HISS's differed from the RPA's by 2 and 5% of it (root mean squares), though their gaps are 17% wider. Those tests were made before the hydroxyl was searched at −1. With about twice the starts its energy stayed within 0.05 eV at 17 of 24 sites, fell at six, by up to 0.3 eV (about 25% of r²SCAN's gap), and rose at one, by 0.4. A site then also starts from the whole cell's other minima, which lowered about one in eight, by a median of 0.3 eV and up to 1.2. Others may be missed by as much. In cells eight times as large, 20 forms with two electrons trapped beside one H were relaxed again too. Five of the nine whose filled level lay over r²SCAN's conduction edge or within 0.3 eV of it gave them to the band, but none of 11 deeper ones. With their electrons kept, their levels moved by 0.05 eV (root mean square; 3% of r²SCAN's gap). With the hydroxyl, 13 r²SCAN levels differed in VASP by 0.02 eV (2% of the gap), and 11 lay on average 0.57 eV over the RPA's, HSE06's 0.36 over, DD-PBE0's 0.04 under and HISS's 0.06 over (19, 12, 1 and 2% of G₀W₀'s gap). The correction for images puts its whole charge at the H, which by a model of two point charges lowers its level by about 0.02 eV.", "lab_check": "We found no measured thermodynamic level or formation energy of this defect in an amorphous film, so those and their trends with composition are unchecked. r²SCAN and HSE06 make H a shallow donor in crystalline ZnO, In₂O₃ and β-Ga₂O₃, as H or muonium is observed to be, while DD-PBE0 and HISS put its (+1/−1) level 0.3 eV under β-Ga₂O₃'s conduction edge. In dense amorphous InGaZnO₄ each method makes the lowest H⁺ stabler than the lowest H⁻ up to the conduction edge, in all eight cells, and in HSE06 no neutral atom was stable at any of 58 sites, as measured carriers and muons imply. A hydroxyl beside two trapped electrons, which was searched after that check, is stabler than the cell's lowest H⁺ at the edge in one of them in DD-PBE0 and HISS, and in none in r²SCAN or HSE06. With no bar set, H⁻'s filled level there (at the 50 or so sites where it stood out from the valence band) was on average 27% shallower in HSE06 than a measured state that grows with H but may be OH's, and 3 to 6% deeper in HISS and DD-PBE0. Five of hydrogen's harmonic wavenumbers in crystalline ZnO and In₂O₃ were 5.3% from measured ones in r²SCAN (root mean square, with the stretches' anharmonicity taken out), which just misses our bar of 5%. HSE06's gap of amorphous InGaZnO₄ is 21% under measured ones, and DD-PBE0's and HISS's are 8 to 9% over.", "cell": {"atoms": "In24 Ga24 Zn24 O96", "side_Å": 12.91, "film's_density_g/cm³": 5.75}, "site": "cell 6, site 80, an O that was chosen at random, apart from its cell's others", "cell's_gap_eV": {"r²SCAN": 1.33, "HSE06": 2.44, "DD-PBE0": 3.42, "HISS": 3.37, "HSE06, relaxed": 2.51}, "calculated_static_permittivity_in_the_correction": 12.3, "charges": [{"charge": "+1", "starting_structures": "57, of which 11 went to another place or bonding", "hydrogen_is": "a hydroxyl", "hydrogen": [{"nearest_O_Å": 0.966, "next_O_Å": 2.62, "between_those_O_Å": 3.02, "nearest_O's_metals": "Zn at 2.05 Å (4 O), In at 2.22 Å (5 O), In at 2.25 Å (6 O)", "Bader_charge_e": 0.59}], "from_the_chosen_site_Å": 0.96, "film's_change": {"furthest_move": "Zn by 0.26 Å"}, "atoms_within_3.5_Å_xyz": "H 0.00 0.00 0.00; O -0.87 0.37 -0.22; Zn -2.20 -0.98 0.54; O -0.17 -0.69 2.52; O 0.48 2.14 1.44; O 1.78 -1.76 -1.05; In -0.99 2.57 -0.02; O 2.30 1.39 -0.80; In -1.61 0.15 -2.34; Ga -0.18 1.11 2.81; O -1.44 -2.68 0.14; In 3.05 -0.57 0.05; Ga 2.26 2.18 0.94; O 0.03 1.31 -3.04; Ga 1.24 2.28 -2.08; O -0.84 -1.75 -2.81; Zn 1.14 -1.50 -2.93", "H's_wavenumbers_cm⁻¹": [3751, 783, 649], "formation_energy_eV": {"r²SCAN": -1.15, "HSE06": -0.98, "DD-PBE0": -0.59, "HISS": -0.72, "HSE06, relaxed": -0.93}, "of_which_the_images'_correction_in_r²SCAN_eV": 0.13, "to_add_for_a_free_energy_eV": {"for its H, against 0.05 bar of H₂": {"100 °C": 0.44}}}, {"charge": "0", "searched_without": "any start from the hydroxyl beside trapped electrons, which with one electron may be a form too, and the lowest", "starting_structures": "2, of which 2 gave electrons to the conduction band", "no_form": "r²SCAN found none here, and the hybrids weren't tried."}, {"charge": "−1", "searched_as": "H⁻ on metal", "starting_structures": "45, of which 3 went to another place or bonding and 14 gave electrons to the conduction band", "hydrogen_is": "H on metal", "hydrogen": [{"nearest_O_Å": 2.499, "its_metals": "In at 1.76 Å (5 O)", "Bader_charge_e": -0.37}], "from_the_chosen_site_Å": 2.65, "film's_change": {"furthest_move": "O by 0.93 Å", "move_over_0.5_Å": "1 O", "bonds_made": "1 In–O"}, "atoms_within_3.5_Å_xyz": "H 0.00 0.00 0.00; In 1.63 0.48 -0.46; O -1.42 0.43 2.01; O -2.06 1.60 -0.80; In -1.43 -2.16 1.06; O 1.51 -0.96 -2.16; O 2.63 -0.99 0.68; O 0.59 -2.84 0.35; Zn 1.50 -1.82 1.96; O 2.08 2.00 1.08; O -2.67 -1.54 -0.43; Ga 1.02 -2.58 -1.46; O 1.13 2.64 -1.41; Zn -3.26 0.29 -0.05; Ga -1.32 2.23 2.17", "H's_wavenumbers_cm⁻¹": [1647, 582, 482], "highest_filled_Kohn–Sham_level_with_over_8%_on_H,_where_near_or_over_the_valence_edge_eV": {"r²SCAN": -0.91, "HSE06": -1.76, "DD-PBE0": -2.69, "HISS": -2.51, "HSE06, relaxed": -1.82}, "formation_energy_eV": {"r²SCAN": 1.32, "HSE06": 1.22, "DD-PBE0": 0.8, "HISS": 0.89, "HSE06, relaxed": 1.18}, "of_which_the_images'_correction_in_r²SCAN_eV": 0.11, "to_add_for_a_free_energy_eV": {"for its H, against 0.05 bar of H₂": {"100 °C": 0.28, "250 °C": 0.39}}}, {"charge": "−1", "searched_as": "a hydroxyl beside two trapped electrons", "starting_structures": "96, of which 42 gave electrons to the conduction band, 9 went to another place or bonding and 5 trapped their charge elsewhere in the film", "hydrogen_is": "a hydroxyl", "hydrogen": [{"nearest_O_Å": 0.992, "next_O_Å": 1.73, "between_those_O_Å": 2.72, "nearest_O's_metals": "In at 2.18 Å (6 O), In at 2.23 Å (6 O)", "Bader_charge_e": 0.61}], "trapped_electrons": {"of_the_highest_filled_level": "Ga with 3 O has 19% (and gains 0.63 e), Ga with 3 O has 17% (and gains 0.60 e)", "closest_of_those_metals": "Ga–Ga at 2.46 Å, against 3.07 in the perfect film"}, "from_the_chosen_site_Å": 1.76, "film's_change": {"furthest_move": "O by 2.10 Å", "move_over_0.5_Å": "2 O", "bonds_broken": "3 Ga–O", "bonds_made": "3 In–O"}, "atoms_within_3.5_Å_xyz": "H 0.00 0.00 0.00; O 0.67 -0.62 0.39; O -1.20 1.04 -0.67; Zn -2.58 -0.23 -0.04; In 2.61 0.08 -0.34; In -0.38 -2.48 1.03; O -1.90 -2.03 -0.35; O 0.19 2.80 1.08; Ga -0.45 1.75 2.45; O 1.97 2.10 -1.26; O 2.38 -1.29 -2.00; In -1.81 0.88 -2.73; In -1.31 3.11 -0.42; Ga 1.94 2.86 0.51", "H's_wavenumbers_cm⁻¹": [3173, 1201, 806], "trapped_electrons'_Kohn–Sham_level_eV": {"r²SCAN": -0.89, "HSE06": -1.62, "DD-PBE0": -2.53, "HISS": -2.3, "HSE06, relaxed": -1.63}, "formation_energy_eV": {"r²SCAN": 0.95, "HSE06": 0.82, "DD-PBE0": 0.41, "HISS": 0.54, "HSE06, relaxed": 0.78}, "of_which_the_images'_correction_in_r²SCAN_eV": 0.09, "to_add_for_a_free_energy_eV": {"for its H, against 0.05 bar of H₂": {"100 °C": 0.44}}, "relaxed_at_+1,_in_r²SCAN_at_the_lower_cutoff": {"over_the_form_given_at_+1_eV": 0.51, "film's_furthest_atom_from_its_first_place_Å": 2.11}}], "level_(+1/−1)_from_the_conduction_edge_eV": {"r²SCAN": 1.05, "HSE06": 0.9, "DD-PBE0": 0.5, "HISS": 0.63, "HSE06, relaxed": 0.86}, "that_level_with_each_form_at_−1_eV": {"searched as H⁻ on metal": {"r²SCAN": 1.23, "HSE06": 1.1, "DD-PBE0": 0.7, "HISS": 0.8, "HSE06, relaxed": 1.06}, "searched as a hydroxyl beside two trapped electrons": {"r²SCAN": 1.05, "HSE06": 0.9, "DD-PBE0": 0.5, "HISS": 0.63, "HSE06, relaxed": 0.86}}, "stable_charge_at_the_conduction_edge,_before_any_hop": {"r²SCAN": "+1", "HSE06": "+1", "DD-PBE0": "+1", "HISS": "+1", "HSE06, relaxed": "+1"}, "those_methods_agree_on_it": true, "note_on_the_runs": "A run of rough relaxations has up to four, with the time of all and the steps of the longest.", "run_times": ["rough r²SCAN relaxations of a search, in our DFT code, 32 runs (168 to 169 atoms): 38 to 655 s each on 8 vCPUs (AMD EPYC, Intel Xeon).", "relaxations with a learned potential, and not DFT, 2 runs (169 atoms): 7 to 8 s each on one shared H100.", "r²SCAN relaxation and single point, in our DFT code, 4 runs (168 to 169 atoms): 172 to 252 s each on 8 vCPUs (AMD EPYC).", "single points in HSE06, DD-PBE0, HISS, with the search for lower states, in our DFT code, 3 runs (168 to 169 atoms): 41 to 51 s each on one H200.", "HSE06 relaxation and single point, in our DFT code, 3 runs (168 to 169 atoms): 20 to 22 s each on one H200.", "r²SCAN force constants by finite differences, in our DFT code, 3 runs (169 atoms): 223 to 449 s each on 8 vCPUs (AMD EPYC, Intel Xeon).", "the molecule H₂ in each method, in our DFT code (2 atoms): 52 s on one H200.", "rough r²SCAN relaxations of a search, in our DFT code, 26 runs (168 to 169 atoms): 237 to 2,154 s each on 4 vCPUs (AMD EPYC, Intel Xeon).", "single points in HSE06, DD-PBE0, HISS, with the search for lower states, in our DFT code (169 atoms): 41 s on one H100.", "HSE06 relaxation and single point, in our DFT code (169 atoms): 29 s on one H100.", "single points in r²SCAN, HSE06, DD-PBE0, HISS, with the search for lower states, in our DFT code (168 atoms): 133 s on one H200.", "single points in HSE06, with the search for lower states, in our DFT code (168 atoms): 43 s on one H200."]}